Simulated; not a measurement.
{"material": "amorphous Ti₃₄La₈Te₅₈ oxide", "family": "optical oxide films and glasses", "design": {"base": "Te", "second": "Ti", "second_percent": 34, "third": "La", "third_percent": 8, "fourth": null, "fourth_percent": 0}, "nominal_atomic_percent": {"La": 2.7, "O": 66.22, "Te": 19.59, "Ti": 11.49}, "method": "One cell of this glass, which learned potentials quenched from the melt and DFT then relaxed. One cell's values scatter about the glass's. Springs kept the hot anions from pairing. So fast a quench leaves more disorder than a real glass has, and the composition may really crystallise or unmix. VASP then calculated the cells in r²SCAN+rVV10 at one k-point, without spin. A cell counts as relaxed if no force is over 0.15 eV/Å. A learned potential proposes how the ions follow a strain or a field, and directions in which it slides are pinned. That can leave one cell's modulus a fifth too high. The moduli are Voigt's averages, an upper bound. Neighbours are counted within 1.32 times the cation's usual distance to its three nearest anions, and their means are over the cations. The mean bond length averages each kind of bond's median. The formation energy is from the elements' crystals and molecules, whose runs had their own cutoff and k-meshes, with no correction. The electrons' responses are plain r²SCAN's. The spectrum is of independent electrons on a finer mesh, with the empty bands raised by HSE06's shift. Tauc's line is fitted where α is 30,000 to 200,000 per cm, and no gap is given where it ends well below the cells' lowest transitions. The index is at 633 nm, from ε∞ in a finite field, with that spectrum's dispersion.", "check_against_measurements": {"summary": "Against measurements on dense films and bulk glasses of oxides and oxynitrides, this method's mean error, and its root-mean-square error in a change, were: density 1% low and 5% (45 cases); Young's modulus 18% low and 21% (29 cases); index 1% high and 3% (34 cases); dielectric constant κ 3% low and 37% (76 cases); Tauc gap 13% low and 23% (31 cases, and 1 with no value). Over amorphous materials of all sorts, they were 1% high and 2% for 50 bond lengths, and 1% high and 13% for 53 coordination numbers. No formation energy or thermal conductivity was compared.", "properties": {"density": {"bar": "met", "least_change_taken_as_resolved": "12%"}, "Young's modulus": {"bar": "missed, with an error in a change of 21% (23% among films), against a bar of 11% and 64% for predicting no change", "least_change_taken_as_resolved": "26%"}, "refractive index": {"bar": "missed, with an error in a change of 4.1% among films, against a bar of 3.5% and 19% for predicting no change", "least_change_taken_as_resolved": "7%"}, "dielectric constant κ": {"bar": "missed, with an error in a change of 37% (45% among films), against a bar of 15% and 90% for predicting no change", "least_change_taken_as_resolved": "57%"}, "Tauc gap": {"bar": "missed, with an error in a change of 23%, against a bar of 9% and 39% for predicting no change", "least_change_taken_as_resolved": "26%"}, "mean bond length": {"bar": "missed, with an error in a change of 2.7% among films, against a bar of 2% and 22% for predicting no change", "least_change_taken_as_resolved": "4%"}, "mean coordination number": {"bar": "missed, with an error in a change of 13% (15% among films), against a bar of 10% and 69% for predicting no change", "least_change_taken_as_resolved": "17%"}}}, "atoms_in_the_cell": {"La": 4, "O": 66, "Te": 19, "Ti": 11}, "density_g_per_cm3": 5.051, "youngs_modulus_gpa": 58.304, "mean_coordination": 4.706, "mean_bond_length_angstrom": 2.045, "formation_energy_ev_per_atom": -2.118, "static_dielectric_constant": 20.963, "refractive_index": 2.172, "tauc_gap_ev": 3.561, "bulk_modulus_gpa": 47.857, "shear_modulus_gpa": 22.477, "electronic_dielectric_constant": 4.459, "hse06_gap_between_levels_at_gamma_ev": 3.698, "failures": [], "structure_from_the_learned_potential": {"cubic_cell_side_angstrom": 11.359, "positions_angstrom": {"La": [[9.151, 3.567, 6.446], [10.671, 4.458, 9.908], [10.697, 9.439, 5.343], [5.322, 2.609, 1.663]], "O": [[3.608, 10.213, 5.765], [7.613, 3.586, 2.248], [4.491, 3.197, 8.175], [9.046, 3.319, 0.079], [0.987, 7.855, 4.472], [4.233, 3.573, 10.933], [9.008, 5.33, 8.21], [9.974, 5.741, 1.814], [1.359, 3.702, 10.684], [5.025, 9.139, 11.076], [7.725, 7.711, 8.902], [9.845, 11.33, 1.004], [5.248, 10.245, 3.26], [3.493, 5.468, 9.348], [0.803, 3.472, 5.285], [0.448, 9.249, 10.892], [6.828, 10.146, 8.155], [0.264, 8.207, 2.045], [9.488, 7.505, 4.062], [5.61, 8.393, 6.576], [10.778, 10.492, 7.83], [6.919, 4.028, 9.718], [3.57, 7.988, 4.354], [8.591, 5.827, 10.805], [6.699, 8.342, 4.09], [4.784, 0.124, 0.817], [0.096, 0.714, 10.227], [10.174, 10.754, 3.516], [7.183, 6.117, 1.674], [9.166, 2.763, 8.786], [5.124, 2.87, 3.992], [1.024, 6.025, 6.248], [2.392, 7.755, 9.372], [8.237, 2.067, 4.664], [0.246, 6.493, 10.901], [3.494, 6.713, 6.949], [7.89, 6.922, 6.239], [1.496, 10.267, 3.784], [0.157, 3.908, 7.776], [4.667, 4.94, 1.873], [2.518, 6.75, 2.249], [2.907, 4.889, 4.055], [7.188, 0.938, 2.406], [1.452, 8.725, 6.882], [5.594, 6.252, 10.677], [8.499, 0.628, 10.042], [1.921, 10.371, 8.895], [5.784, 5.75, 8.216], [8.538, 9.55, 6.357], [2.776, 3.114, 1.614], [3.149, 1.474, 6.433], [6.268, 10.768, 5.378], [5.394, 5.778, 4.446], [2.866, 9.49, 1.725], [0.5, 1.52, 2.891], [0.996, 0.034, 5.891], [6.961, 9.758, 1.391], [5.826, 1.118, 7.427], [0.528, 4.205, 2.627], [4.297, 0.164, 9.515], [9.632, 4.689, 4.35], [6.324, 1.745, 10.787], [5.067, 7.697, 1.846], [2.376, 1.64, 9.034], [6.938, 4.053, 5.985], [10.044, 1.316, 6.361]], "Te": [[10.904, 5.764, 3.527], [2.122, 0.324, 10.291], [0.097, 0.868, 7.445], [7.337, 0.034, 6.827], [1.658, 4.317, 6.755], [2.668, 0.243, 4.935], [7.212, 10.369, 3.143], [5.88, 11.196, 10.589], [9.916, 10.888, 10.541], [2.713, 4.568, 0.239], [5.177, 4.107, 5.416], [0.895, 8.699, 8.814], [10.735, 7.853, 0.428], [6.413, 7.499, 0.446], [1.958, 3.267, 3.474], [7.734, 6.711, 4.381], [4.247, 7.094, 8.67], [0.247, 11.127, 2.34], [8.699, 2.108, 2.907]], "Ti": [[2.22, 7.475, 5.822], [8.456, 4.976, 1.086], [7.635, 5.854, 9.119], [2.013, 8.297, 2.928], [4.163, 6.126, 2.991], [4.134, 1.464, 7.967], [4.598, 9.637, 1.473], [5.053, 9.15, 5.088], [7.383, 8.442, 7.294], [8.056, 2.516, 10.137], [5.098, 4.339, 9.408]]}}, "structure_relaxed_by_dft": {"cubic_cell_side_angstrom": 11.447, "positions_angstrom": {"La": [[9.148, 3.628, 6.513], [10.689, 4.539, 9.961], [10.727, 9.533, 5.374], [5.343, 2.641, 1.662]], "O": [[3.457, 10.01, 5.753], [7.681, 3.584, 2.237], [4.47, 3.237, 8.198], [9.069, 3.368, 0.022], [1.03, 8.036, 4.48], [4.203, 3.588, 10.967], [8.956, 5.375, 8.317], [10.04, 5.638, 1.905], [1.327, 3.753, 10.728], [5.117, 9.247, 11.202], [7.748, 7.756, 8.961], [9.915, 0.081, 0.945], [5.27, 10.298, 3.337], [3.521, 5.56, 9.468], [1.14, 3.286, 5.483], [0.423, 9.351, 11.01], [6.881, 10.161, 8.227], [0.302, 8.249, 2.032], [9.541, 7.656, 4.112], [5.662, 8.377, 6.615], [10.881, 10.653, 7.825], [6.906, 4.03, 9.729], [3.634, 7.94, 4.348], [8.633, 5.862, 10.918], [6.747, 8.396, 4.16], [4.869, 0.115, 0.888], [0.095, 0.728, 10.225], [10.277, 10.866, 3.514], [7.283, 6.183, 1.721], [9.243, 2.847, 8.849], [5.214, 2.895, 3.982], [1.212, 6.009, 5.915], [2.331, 7.798, 9.385], [8.333, 2.152, 4.661], [0.17, 6.577, 10.982], [3.451, 6.853, 7.049], [7.974, 6.974, 6.286], [1.526, 10.397, 3.727], [0.065, 4.267, 7.727], [4.706, 4.967, 1.8], [2.552, 6.793, 2.243], [3.013, 4.844, 3.972], [7.214, 0.937, 2.484], [1.283, 8.708, 6.933], [5.776, 6.301, 10.771], [8.576, 0.683, 10.043], [1.948, 10.442, 8.97], [5.753, 5.825, 8.299], [8.562, 9.617, 6.382], [2.746, 3.137, 1.592], [3.373, 1.161, 6.574], [6.145, 10.837, 5.555], [5.456, 5.772, 4.41], [2.939, 9.527, 1.73], [0.504, 1.564, 2.946], [1.015, 0.057, 5.886], [7.036, 9.827, 1.51], [5.988, 1.131, 7.774], [0.553, 4.209, 2.838], [4.329, 0.202, 9.703], [9.851, 4.836, 4.565], [6.392, 1.767, 10.964], [5.136, 7.733, 1.838], [2.409, 1.64, 9.089], [6.947, 4.094, 6.015], [10.132, 1.404, 6.396]], "Te": [[11.051, 5.81, 3.559], [2.089, 0.335, 10.343], [0.114, 0.918, 7.419], [7.323, 11.441, 6.929], [1.695, 4.44, 6.857], [2.726, 0.12, 5.011], [7.212, 10.481, 3.234], [5.924, 11.312, 10.734], [9.973, 11.043, 10.603], [2.692, 4.573, 0.215], [5.212, 4.139, 5.393], [0.881, 8.81, 8.846], [10.833, 7.981, 0.423], [6.524, 7.539, 0.493], [2.04, 3.232, 3.504], [7.848, 6.81, 4.428], [4.228, 7.174, 8.749], [0.265, 11.274, 2.37], [8.742, 2.098, 2.903]], "Ti": [[2.269, 7.614, 5.788], [8.516, 4.994, 1.111], [7.608, 5.917, 9.255], [2.041, 8.353, 2.886], [4.192, 6.114, 2.974], [4.209, 1.452, 8.126], [4.674, 9.681, 1.497], [5.102, 9.14, 5.137], [7.436, 8.483, 7.349], [8.092, 2.557, 10.172], [5.086, 4.365, 9.443]]}}, "run_times": ["melt and quench on the learned potential PET-MAD-S 1.6 (with VASP's single points, to correct its pressure), 6 runs (100 to 103 atoms): 4,311 to 7,974 s each on 4 vCPUs (AMD EPYC, Intel Xeon).", "r²SCAN+rVV10 relaxation in VASP, 6 runs (100 to 103 atoms): 629 to 5,669 s each on 16 vCPUs (AMD EPYC, Intel Xeon).", "r²SCAN response to a field in VASP, 4 runs (100 to 101 atoms): 2,897 to 5,255 s each on 16 vCPUs (AMD EPYC).", "r²SCAN+rVV10 force constants in VASP, 4 runs (100 to 101 atoms): 569 to 1,123 s each on 16 vCPUs (AMD EPYC).", "r²SCAN+rVV10 elastic constants in VASP, 6 runs (100 to 103 atoms): 907 to 2,845 s each on 16 vCPUs (AMD EPYC).", "HSE06 levels in VASP, 4 runs (100 to 101 atoms): 261 to 485 s each on 16 vCPUs (AMD EPYC).", "r²SCAN optical spectrum in VASP, 4 runs (100 to 101 atoms): 922 to 1,351 s each on 16 vCPUs (AMD EPYC)."]}